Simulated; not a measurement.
{"formula": "RhGa", "space_group": "Pm-3m", "property": "relaxed structure and ground state", "method": {"name": "LDA", "program": "dft", "in_general": "The crystal is relaxed with density functional theory in a plane-wave PAW code, using LDA, the local density approximation, with spin. DFT starts from a learned potential's guess (PET-MAD or PET-OMat) where that lies near the starting structure, and from the starting structure too where the guess goes far. A few collinear magnetic orders are tried wherever a moment survives, and the relaxation keeps the starting symmetry unless such an order lowers it. All this is at 0 K, for perfectly ordered crystals, without zero-point energy, spin–orbit coupling, a Hubbard U or long-range dispersion forces.", "caveats": ["Its PAW files were made for PBE, and in tests two programs' LDA formation energies typically differed by 0.01 eV per atom, and by 0.02 in oxides."]}, "structure": {"cell": {"a": 2.97}, "sites": [["Rh", "1a", 0, 0, 0], ["Ga", "1b", 0.5, 0.5, 0.5]], "relaxed_in": "LDA", "starting_structure": "a measured one from the Crystallography Open Database", "before_relaxation": {"space_group": "Pm-3m", "cell": {"a": 3.003}, "sites": [["Rh", "1a", 0, 0, 0], ["Ga", "1b", 0.5, 0.5, 0.5]]}}, "values": {"volume_Å3_per_atom": 13.09, "density_g_per_cm3": 10.95, "formation_energy_eV_per_atom": -0.708, "band_gap_eV": 0.0, "magnetic_order": "none"}, "measured": ["Measured at an unlisted temperature: a = 3.003 Å (Schulz et al., Journal of Phase Equilibria, 1991; COD 1540930). The relaxed volume is 3.3% smaller."], "notes_on_the_results": {"notes": ["Relaxed RhGa: space group Pm-3m, 2 atoms in the primitive cell, 13.09 Å³ per atom, 10.95 g/cm³", "Neighbours: Rh has 8 Ga at 2.57 Å and 6 Rh at 2.97 Å. Ga has 8 Rh at 2.57 Å and 6 Ga at 2.97 Å.", "Formation energy: −0.708 eV per atom, from fcc Rh (space group Fm-3m) and α-Ga (space group Cmce).", "Magnetism: no moments. No lower state came from starting with parallel spins.", "Band gap (LDA): none, so it is a metal. The density of states at the Fermi level, averaged over about 0.1 eV, is 0.30 per eV per atom."]}, "run_times": {"this_calculation": ["LDA single point, 4 runs (2 atoms): from 2 s (2,048 k-points, spin-polarised, light settings) to 5 s (500 k-points, spin-polarised) on 4 vCPUs, summing to 13 s.", "LDA relaxation, 2 runs (2 atoms): 5 s (8,788 k-points, 4 steps) and 7 s (3,456 k-points, 5 steps) on 4 vCPUs.", "LDA single point with band energies (2 atoms, 13×13×13 k-mesh, bands at 288 k-points): 5 s on 4 vCPUs (Intel Xeon).", "Together these used 2.0 vCPU-minutes."]}}